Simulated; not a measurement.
{"material": "amorphous Si₆₅B₁₇Al₁₀Li₈ oxide", "family": "silicate glasses and oxynitrides", "design": {"base": "Si", "second": "B", "second_percent": 17, "third": "Al", "third_percent": 10, "fourth": "Li", "fourth_percent": 8, "nitrogen": 0}, "nominal_atomic_percent": {"Al": 3.64, "B": 6.19, "Li": 2.91, "O": 63.57, "Si": 23.68}, "method": "One cell of this glass, which learned potentials quenched from the melt and DFT then relaxed. One cell's values scatter about the glass's. Springs kept the hot anions from pairing. So fast a quench leaves more disorder than a real glass has, and the composition may really crystallise or unmix. VASP then calculated the cells in r²SCAN+rVV10 at one k-point, without spin. A cell counts as relaxed if no force is over 0.15 eV/Å. A learned potential proposes how the ions follow a strain or a field, and directions in which it slides are pinned. That can leave one cell's modulus a fifth too high. The moduli are Voigt's averages, an upper bound. Neighbours are counted within 1.32 times the cation's usual distance to its three nearest anions, and their means are over the cations. The mean bond length averages each kind of bond's median. The formation energy is from the elements' crystals and molecules, whose runs had their own cutoff and k-meshes, with no correction. The electrons' responses are plain r²SCAN's. The spectrum is of independent electrons on a finer mesh, with the empty bands raised by HSE06's shift. Tauc's line is fitted where α is 30,000 to 200,000 per cm, and no gap is given where it ends well below the cells' lowest transitions. The index is at 633 nm, from ε∞ in a finite field, with that spectrum's dispersion.", "check_against_measurements": {"summary": "Against measurements on dense films and bulk glasses of oxides and oxynitrides, this method's mean error, and its root-mean-square error in a change, were: density 1% low and 5% (45 cases); Young's modulus 18% low and 21% (29 cases); index 1% high and 3% (34 cases); dielectric constant κ 3% low and 37% (76 cases); Tauc gap 13% low and 23% (31 cases, and 1 with no value). Over amorphous materials of all sorts, they were 1% high and 2% for 50 bond lengths, and 1% high and 13% for 53 coordination numbers. No formation energy or thermal conductivity was compared.", "properties": {"density": {"bar": "met", "least_change_taken_as_resolved": "12%"}, "Young's modulus": {"bar": "missed, with an error in a change of 21% (23% among films), against a bar of 11% and 64% for predicting no change", "least_change_taken_as_resolved": "26%"}, "refractive index": {"bar": "missed, with an error in a change of 4.1% among films, against a bar of 3.5% and 19% for predicting no change", "least_change_taken_as_resolved": "7%"}, "dielectric constant κ": {"bar": "missed, with an error in a change of 37% (45% among films), against a bar of 15% and 90% for predicting no change", "least_change_taken_as_resolved": "57%"}, "Tauc gap": {"bar": "missed, with an error in a change of 23%, against a bar of 9% and 39% for predicting no change", "least_change_taken_as_resolved": "26%"}, "mean bond length": {"bar": "missed, with an error in a change of 2.7% among films, against a bar of 2% and 22% for predicting no change", "least_change_taken_as_resolved": "4%"}, "mean coordination number": {"bar": "missed, with an error in a change of 13% (15% among films), against a bar of 10% and 69% for predicting no change", "least_change_taken_as_resolved": "17%"}}}, "atoms_in_the_cell": {"Al": 3, "B": 6, "Li": 3, "O": 63, "Si": 24}, "density_g_per_cm3": 2.188, "youngs_modulus_gpa": 52.712, "mean_coordination": 3.861, "mean_bond_length_angstrom": 1.651, "formation_energy_ev_per_atom": -2.904, "bulk_modulus_gpa": 22.527, "shear_modulus_gpa": 23.744, "failures": [], "structure_from_the_learned_potential": {"cubic_cell_side_angstrom": 11.211, "positions_angstrom": {"Al": [[4.993, 1.817, 3.876], [7.932, 10.205, 10.814], [5.02, 9.889, 3.637]], "B": [[4.324, 8.169, 10.613], [9.85, 9.359, 1.171], [6.075, 9.044, 8.991], [7.78, 1.752, 11.097], [1.72, 1.098, 2.857], [9.18, 8.798, 7.002]], "Li": [[8.096, 9.605, 2.855], [6.929, 9.099, 5.266], [7.97, 0.137, 8.304]], "O": [[4.784, 0.584, 0.602], [1.18, 4.681, 4.511], [7.992, 10.418, 4.467], [1.582, 0.616, 6.176], [5.672, 0.258, 3.039], [2.325, 7.027, 5.059], [3.128, 8.806, 6.819], [3.56, 5.06, 3.745], [7.039, 6.661, 4.707], [3.246, 2.665, 11.175], [3.481, 9.6, 2.935], [3.145, 7.647, 10.136], [3.744, 1.389, 4.98], [0.677, 8.385, 9.635], [8.166, 0.682, 10.349], [8.197, 4.502, 2.707], [7.969, 7.075, 2.269], [2.408, 0.849, 1.706], [8.844, 8.043, 5.896], [1.008, 4.001, 8.076], [4.401, 8.656, 0.673], [0.87, 7.501, 7.137], [4.419, 2.492, 2.377], [0.995, 9.382, 5.332], [3.935, 0.062, 7.271], [3.293, 4.457, 9.254], [1.601, 2.391, 3.297], [3.023, 7.089, 2.259], [7.974, 3.009, 10.603], [6.256, 2.454, 4.83], [1.013, 4.49, 1.78], [5.44, 8.191, 9.84], [2.954, 4.912, 6.499], [5.602, 9.252, 7.722], [7.152, 1.623, 1.119], [9.958, 5.729, 1.109], [10.399, 0.158, 5.268], [8.659, 3.355, 5.124], [6.217, 8.658, 3.306], [10.79, 6.091, 8.897], [3.772, 5.068, 0.834], [7.368, 5.068, 9.128], [9.467, 9.402, 11.152], [1.08, 6.413, 0.07], [7.199, 3.319, 7.228], [1.181, 0.076, 3.557], [9.53, 5.742, 4.567], [7.004, 10.248, 1.087], [1.796, 8.861, 0.833], [3.057, 2.483, 7.398], [7.217, 9.68, 9.331], [9.766, 8.317, 8.109], [11.151, 4.156, 10.537], [7.378, 5.396, 0.418], [5.494, 3.866, 10.526], [10.458, 3.469, 3.339], [10.015, 9.371, 2.391], [9.607, 3.876, 8.29], [5.508, 6.171, 2.518], [8.284, 5.722, 6.872], [5.092, 9.854, 5.351], [8.097, 1.115, 6.329], [8.861, 10.12, 6.974]], "Si": [[3.699, 1.687, 1.176], [2.613, 3.977, 7.818], [11.155, 7.577, 8.443], [8.851, 11.064, 5.592], [4.398, 9.801, 6.793], [3.091, 1.183, 6.424], [1.84, 8.207, 6.056], [3.947, 5.77, 2.31], [8.421, 5.663, 1.592], [3.142, 8.62, 1.739], [7.025, 4.317, 10.503], [0.183, 5.182, 0.574], [1.655, 7.83, 10.79], [8.457, 6.509, 5.503], [0.742, 10.974, 5.079], [2.542, 5.419, 4.992], [10.958, 4.49, 8.947], [3.911, 4.074, 10.737], [8.147, 4.466, 7.866], [7.467, 2.534, 5.83], [0.815, 3.77, 3.224], [6.615, 7.118, 3.184], [9.21, 4.255, 3.942], [6.158, 0.364, 1.445]]}}, "structure_relaxed_by_dft": {"cubic_cell_side_angstrom": 11.195, "positions_angstrom": {"Al": [[4.976, 1.819, 3.861], [7.959, 10.183, 10.809], [5.012, 9.884, 3.641]], "B": [[4.326, 8.141, 10.606], [9.868, 9.337, 1.216], [6.086, 9.013, 8.996], [7.779, 1.756, 11.086], [1.716, 1.078, 2.847], [9.16, 8.796, 6.984]], "Li": [[8.078, 9.581, 2.845], [6.92, 9.077, 5.264], [7.977, 0.153, 8.304]], "O": [[4.793, 0.582, 0.587], [1.184, 4.666, 4.503], [7.952, 10.422, 4.451], [1.569, 0.618, 6.163], [5.657, 0.265, 3.034], [2.327, 7.022, 5.044], [3.123, 8.795, 6.818], [3.563, 5.044, 3.739], [7.029, 6.641, 4.691], [3.241, 2.653, 11.14], [3.474, 9.591, 2.941], [3.147, 7.619, 10.127], [3.733, 1.382, 4.965], [0.677, 8.368, 9.618], [8.164, 0.68, 10.337], [8.176, 4.504, 2.701], [7.962, 7.082, 2.26], [2.408, 0.834, 1.693], [8.824, 8.043, 5.875], [1.004, 4.017, 8.054], [4.394, 8.648, 0.678], [0.873, 7.464, 7.131], [4.403, 2.491, 2.362], [0.979, 9.364, 5.343], [3.924, 0.072, 7.263], [3.286, 4.463, 9.234], [1.591, 2.369, 3.291], [3.023, 7.075, 2.257], [7.967, 3.016, 10.596], [6.23, 2.468, 4.817], [1.017, 4.47, 1.774], [5.446, 8.152, 9.835], [2.962, 4.917, 6.487], [5.594, 9.263, 7.74], [7.153, 1.623, 1.129], [9.948, 5.722, 1.109], [10.371, 0.163, 5.255], [8.635, 3.366, 5.116], [6.198, 8.648, 3.303], [10.741, 6.081, 8.889], [3.766, 5.058, 0.825], [7.362, 5.077, 9.115], [9.495, 9.402, 11.179], [1.084, 6.392, 0.064], [7.166, 3.331, 7.216], [1.175, 0.056, 3.55], [9.532, 5.745, 4.549], [7.015, 10.23, 1.091], [1.786, 8.845, 0.833], [3.044, 2.488, 7.382], [7.239, 9.634, 9.338], [9.761, 8.32, 8.085], [11.13, 4.14, 10.517], [7.363, 5.406, 0.414], [5.488, 3.855, 10.506], [10.437, 3.46, 3.327], [10.003, 9.325, 2.441], [9.585, 3.858, 8.266], [5.506, 6.156, 2.505], [8.279, 5.722, 6.855], [5.085, 9.834, 5.353], [8.074, 1.132, 6.321], [8.832, 10.118, 6.958]], "Si": [[3.694, 1.677, 1.157], [2.608, 3.986, 7.802], [11.133, 7.559, 8.432], [8.82, 11.064, 5.577], [4.394, 9.791, 6.797], [3.077, 1.186, 6.413], [1.836, 8.188, 6.055], [3.945, 5.752, 2.3], [8.41, 5.666, 1.586], [3.133, 8.61, 1.745], [7.014, 4.321, 10.489], [0.185, 5.165, 0.571], [1.654, 7.811, 10.773], [8.45, 6.506, 5.485], [0.727, 10.953, 5.072], [2.543, 5.414, 4.98], [10.931, 4.48, 8.93], [3.904, 4.068, 10.712], [8.13, 4.47, 7.85], [7.44, 2.547, 5.819], [0.814, 3.752, 3.219], [6.603, 7.111, 3.17], [9.198, 4.255, 3.931], [6.16, 0.362, 1.444]]}}, "run_times": ["melt and quench on the learned potential PET-MAD-S 1.6 (with VASP's single points, to correct its pressure), 6 runs (97 to 104 atoms): 7,291 to 8,956 s each on 4 vCPUs (AMD EPYC).", "r²SCAN+rVV10 relaxation in VASP, 6 runs (97 to 104 atoms): 256 to 687 s each on 16 vCPUs (AMD EPYC, Intel Xeon).", "r²SCAN response to a field in VASP, 4 runs (99 to 104 atoms): 1,018 to 2,425 s each on 16 vCPUs (AMD EPYC, Intel Xeon).", "r²SCAN+rVV10 force constants in VASP, 4 runs (99 to 104 atoms): 463 to 739 s each on 16 vCPUs (AMD EPYC).", "r²SCAN+rVV10 elastic constants in VASP, 6 runs (97 to 104 atoms): 584 to 1,148 s each on 16 vCPUs (AMD EPYC, Intel Xeon).", "HSE06 levels in VASP, 4 runs (99 to 104 atoms): 112 to 179 s each on 16 vCPUs (AMD EPYC, Intel Xeon).", "r²SCAN optical spectrum in VASP, 4 runs (99 to 104 atoms): 391 to 591 s each on 16 vCPUs (AMD EPYC, Intel Xeon).", "r²SCAN response to a field in VASP (again, by damped steps, as the Born charges had missed their sum rule), 2 runs (99 to 104 atoms): 2,072 to 2,526 s each on 16 vCPUs (AMD EPYC)."]}